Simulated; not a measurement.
{"series": "SiN(C(CH3)(NCH3))(CH3)*, on the clean faces of conductors", "what_changes": "the face", "about": "These values are gathered from the members' own records, and the series may have further members that aren't given here. A pair of members is compared in the methods that have both. The methods disagree on it if two put it in opposite orders, each by more than any stated margin, and it's otherwise too close to tell if one is within that margin. Signs are counted likewise. A percentage is null where the mean size is within the margin. Agreement between methods doesn't show that they're right.", "quantities": [{"quantity": "the energy of 4 CH4(g) + 2 NH3(g) + SiH4(g) → SiN(C(CH3)(NCH3))(CH3)* + 8.5 H2(g), in eV", "methods_and_checks": ["Plane-wave PAW DFT. rev-vdW-DF2 made the structures and vibrations, from starts that learned potentials proposed, and r²SCAN+rVV10, optB88-vdW and RPBE are single points on those structures. optB88-vdW is close kin to rev-vdW-DF2, so their agreement shows little, and RPBE has no dispersion, so it binds large fragments too weakly. A star marks what is adsorbed. Each fragment is alone in its cell on a clean face, where a film that grows is crowded and rough. Energies are electronic, with no zero-point energy unless they say so. Against 9 binding energies of H, O and small molecules on Ru, Rh and Ir, derived from measurements, the mean absolute error was 0.33 eV (29% of the mean size) in rev-vdW-DF2, 0.49 (43%) in r²SCAN+rVV10, 0.33 (29%) in optB88-vdW and 0.29 (25%) in RPBE. In rev-vdW-DF2, all of them were too strong. RPBE's error is mostly that of NH₃ and two alkanes, which it binds too weakly or not at all. In rev-vdW-DF2, 7 differences between them of over 0.2 eV (0.61 on average) were 25% off, and 100% had the right sign. So rev-vdW-DF2 missed our pass mark (0.2 eV and 25%, with differences under 50% off and 85% right in sign). Trends between faces are barely tested. No measured case had a halogen, a precursor or a large ligand, or was on Mo or a compound."], "members": [{"member": "Co(0001)", "rev-vdW-DF2": 2.58, "r²SCAN+rVV10": 3.06, "optB88-vdW": 2.53, "RPBE": 4.72}, {"member": "CoSi(100)", "rev-vdW-DF2": 2.58, "r²SCAN+rVV10": 3.09, "optB88-vdW": 2.65, "RPBE": 5.11}, {"member": "CoSi₂(110)", "rev-vdW-DF2": 2.27, "r²SCAN+rVV10": 2.62, "optB88-vdW": 2.35, "RPBE": 4.19}, {"member": "CoSi₂(111)", "rev-vdW-DF2": 2.27, "r²SCAN+rVV10": 2.47, "optB88-vdW": 2.38, "RPBE": 4.07}, {"member": "CsCl-type RuSi(110)", "rev-vdW-DF2": 2.95, "r²SCAN+rVV10": 3.58, "optB88-vdW": 2.87, "RPBE": 5.13}, {"member": "Cu(111)", "rev-vdW-DF2": 3.59, "r²SCAN+rVV10": 3.95, "optB88-vdW": 3.53, "RPBE": 5.58}, {"member": "Ir(111)", "rev-vdW-DF2": 1.41, "r²SCAN+rVV10": 1.56, "optB88-vdW": 1.43, "RPBE": 3.75}, {"member": "IrSi(011)", "rev-vdW-DF2": 1.4, "r²SCAN+rVV10": 1.74, "optB88-vdW": 1.41, "RPBE": 3.35}, {"member": "MnP-type RhSi(011)", "rev-vdW-DF2": 1.91, "r²SCAN+rVV10": 2.4, "optB88-vdW": 1.88, "RPBE": 3.85}, {"member": "Ni(111)", "rev-vdW-DF2": 2.22, "r²SCAN+rVV10": 2.79, "optB88-vdW": 2.17, "RPBE": 4.38}, {"member": "NiSi(010)", "rev-vdW-DF2": 2.14, "r²SCAN+rVV10": 2.48, "optB88-vdW": 2.18, "RPBE": 4.23}, {"member": "NiSi(111)", "rev-vdW-DF2": 1.98, "r²SCAN+rVV10": 2.24, "optB88-vdW": 2.05, "RPBE": 4.11}, {"member": "NiSi₂(111)", "rev-vdW-DF2": 3.23, "r²SCAN+rVV10": 3.72, "optB88-vdW": 3.2, "RPBE": 5.21}, {"member": "Rh(111)", "rev-vdW-DF2": 1.55, "r²SCAN+rVV10": 1.8, "optB88-vdW": 1.53, "RPBE": 3.85}, {"member": "Ru(0001)", "rev-vdW-DF2": 1.47, "r²SCAN+rVV10": 1.79, "optB88-vdW": 1.58, "RPBE": 4.43}, {"member": "Ru(10-11)", "note": "In DFT 1 of its 4 starts didn't stay whole, and the lowest of those became cyclo[C(CH3)(NCH3)N(CH3)Si]*, so this minimum may be a high and short-lived one, whose energy is no guide to how strongly the face binds it.", "rev-vdW-DF2": 0.3, "r²SCAN+rVV10": 0.53, "optB88-vdW": 0.46, "RPBE": 3.24}, {"member": "Ru(10-15)", "rev-vdW-DF2": 0.06, "r²SCAN+rVV10": 0.31, "optB88-vdW": 0.13, "RPBE": 2.27}, {"member": "ScSi(010)", "rev-vdW-DF2": 2.45, "r²SCAN+rVV10": 3.09, "optB88-vdW": 2.32, "RPBE": 4.6}, {"member": "δ-Ni₂Si(100)", "note": "It moves an atom of the slab by 0.8 Å, so it doesn't simply lie on the face as that was cut.", "rev-vdW-DF2": 2.05, "r²SCAN+rVV10": 2.56, "optB88-vdW": 2.06, "RPBE": 3.95}], "agreement": {"margin": 0.05, "all methods but RPBE": {"on_each_member's_sign": {"agree": 19, "disagree": 0}, "on_each_pair's_order": {"agree": 154, "disagree": 6, "too_close_to_tell": 11}}, "all methods": {"on_each_member's_sign": {"agree": 19, "disagree": 0}, "on_each_pair's_order": {"agree": 143, "disagree": 16, "too_close_to_tell": 12}}, "r²SCAN+rVV10 against rev-vdW-DF2": {"on_each_member's_sign": {"agree": 19, "disagree": 0}, "on_each_pair's_order": {"agree": 158, "disagree": 3, "too_close_to_tell": 10}, "mean_difference": 0.388, "mean_absolute_difference_as_percent_of_the_mean_size": 19.2, "mean_absolute_difference_in_changes_between_members_as_percent_of_their_mean_size": 17.6}, "optB88-vdW against rev-vdW-DF2": {"on_each_member's_sign": {"agree": 19, "disagree": 0}, "on_each_pair's_order": {"agree": 161, "disagree": 1, "too_close_to_tell": 9}, "mean_difference": 0.0158, "mean_absolute_difference_as_percent_of_the_mean_size": 3.1, "mean_absolute_difference_in_changes_between_members_as_percent_of_their_mean_size": 9.0}, "RPBE against rev-vdW-DF2": {"on_each_member's_sign": {"agree": 19, "disagree": 0}, "on_each_pair's_order": {"agree": 152, "disagree": 9, "too_close_to_tell": 10}, "mean_difference": 2.19, "mean_absolute_difference_as_percent_of_the_mean_size": 108.3, "mean_absolute_difference_in_changes_between_members_as_percent_of_their_mean_size": 34.3}}}]}